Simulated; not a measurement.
{"formula": "MnTiVSe4", "space_group": "Cm", "property": "effective masses", "method": {"name": "r²SCAN without spin–orbit coupling or phonons, as the bare bands' conductivity masses, averaged over each edge's carriers at 300 K", "program": "The DFT code and BoltzTraP2 26.3.1", "known_error": "We have no test on magnets, whose masses depend strongly on the functional."}, "notes": ["A carrier's mass is the harmonic mean over directions.", "The distance to the next band is the least at one k-point, among the states within 0.1 eV of the edge.", "The masses are averaged over magnetic domains.", "The moments are held in their order, which a real crystal may have lost at 300 K. Another order, even of nearly the same energy, can halve or double a heavy mass.", "The remaining notes are on the crystal's structure and ground state.", "r²SCAN can choose the wrong magnetic order, or give one to a crystal that really has none."], "caution": "Some of these results are doubtful; see the notes after them.", "values": {"electron_mass_mₑ": 1.3, "electron_masses_by_direction_mₑ": {"along b": 0.55, "at 29° from [101]": 2.4, "at 14° from [10−1]": 25}, "electron_density_of_states_mass_mₑ": 3.7, "effective_density_of_conduction_states_at_300_K_per_cm3": 1.8e+20, "distance_to_the_next_conduction_band_of_its_spin_eV": 0.48, "hole_mass_mₑ": 2.9, "hole_masses_by_direction_mₑ": {"along b": 1.6, "at 6° from c": 4.2, "at 6° from the normal to the bc plane": 5.9}, "hole_density_of_states_mass_mₑ": 4.5, "effective_density_of_valence_states_at_300_K_per_cm3": 2.4e+20, "distance_to_the_next_valence_band_of_its_spin_eV": 0.07}, "structure": {"cell": {"a": 13.708, "b": 3.642, "c": 6.355, "beta": 116}, "sites": [["Mn", "2a", 0, 0, 0], ["Ti", "2a", 0.259, 0, 0.294], ["V", "2a", 0.7516, 0, 0.7144], ["Se", "2a", 0.1247, 0, 0.4533], ["Se", "2a", 0.3674, 0, 0.0229], ["Se", "2a", 0.6435, 0, 0.9753], ["Se", "2a", 0.8863, 0, 0.5362]], "relaxed_in": "r²SCAN", "starting_structure": "a calculated one from the Open Quantum Materials Database"}, "ground_state": {"method": "r²SCAN", "program": "dft", "energy_above_hull_meV_per_atom": 0, "magnetic_order": "antiferromagnetic"}, "notes_on_the_results": {"notes": ["The gap of these bands, 0.27 eV, is well under HSE06's, 0.88, but HSE06 can overstate the gaps of such compounds, so either may be the nearer.", "The real crystal may be a metal, without these band edges.", "The magnetic cell is twice as large as the crystal's primitive cell. That folds the bands, so the next band can be the same one, brought from another wavevector.", "The remaining notes are on the crystal's structure and ground state.", "In its magnetic order, a distortion shifts atoms by up to 0.01 Å, which is averaged out in the structure that is given.", "Calculated moments can open a gap as narrow as this crystal's in one that is really a metal, as r²SCAN's do in TaSe₂, though a real gap may also be wider."]}, "run_times": {"this_property": ["r²SCAN single point with band energies, 6 runs (14 atoms, 384 k-points, spin-polarised): from 75 s (bands at 2 k-points) to 2.5 min (bands at 320 k-points) on 16 vCPUs (AMD EPYC), summing to 12 min.", "BoltzTraP2, band interpolation and Boltzmann transport (14 atoms, 8 bands, 632 irreducible k-points): 10 s on 4 vCPUs (Intel Xeon).", "Together these used 3.2 vCPU-hours."]}}